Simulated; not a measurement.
{"material": "amorphous Ge₁₁Ga₈Se₈₁", "family": "infrared chalcogenide glasses", "design": {"base": "Se", "second": "Ge", "second_percent": 11, "third": "Ga", "third_percent": 8, "fourth": null, "fourth_percent": 0}, "nominal_atomic_percent": {"Ga": 8.0, "Ge": 11.0, "Se": 81.0}, "method": "One cell of this glass, which learned potentials quenched from the melt and DFT then relaxed. One cell's values scatter about the glass's. The melts were cooled under a load, which was chosen to bring six trial glasses near their measured densities. So fast a quench leaves more disorder than a real glass has, and the composition may really crystallise or unmix. VASP then calculated the cells in r²SCAN+rVV10 at one k-point, without spin. A learned potential proposes how the ions follow a strain or a field, and directions in which it slides are pinned. That can leave one cell's modulus a fifth too high. The moduli are Voigt's averages, an upper bound. Neighbours are counted within 0.4 Å of the sum of their covalent radii but not across four-membered rings, and their means are over the atoms. The mean bond length averages each kind of bond's median. The formation energy is from the elements' crystals and molecules, with no correction. The electrons' responses are plain r²SCAN's. The spectrum is of independent electrons on a finer mesh, with the empty bands raised by HSE06's shift. Tauc's line is fitted where α is 100,000 to 400,000 per cm. The index is at 1550 nm, from that spectrum alone. The index leaves out the defects' absorption, below the Tauc gap or under 0.25 eV in r²SCAN. A nearly gapless cell's index can be a fifth from the others'.", "check_against_measurements": {"summary": "Against measurements on chalcogenide films and glasses, this method's mean error, and its root-mean-square error in a change, were: density 3% low and 4% (32 cases, and 1 with no value); Young's modulus 14% low and 20% (32 cases); index 7% high and 11% (18 cases); dielectric constant κ 4% high and 24% (8 cases, and 2 with no value); Tauc gap 22% low and 29% (27 cases). Over amorphous materials of all sorts, they were 1% high and 2% for 50 bond lengths, and 1% high and 13% for 53 coordination numbers. Between like materials the Tauc gap did no better than predicting no change. There were too few cases to judge dielectric constant κ. No formation energy or thermal conductivity was compared.", "properties": {"density": {"bar": "met", "least_change_taken_as_resolved": "10%"}, "Young's modulus": {"bar": "missed, with an error in a change of 20%, against a bar of 13% and 44% for predicting no change", "least_change_taken_as_resolved": "22%"}, "refractive index": {"bar": "missed, with an error in a change of 11%, against a bar of 3.5% and 22% for predicting no change", "least_change_taken_as_resolved": "13%"}, "mean bond length": {"bar": "missed, with an error in a change of 2.7% among films, against a bar of 2% and 22% for predicting no change", "least_change_taken_as_resolved": "4%"}, "mean coordination number": {"bar": "missed, with an error in a change of 13% (15% among films), against a bar of 10% and 69% for predicting no change", "least_change_taken_as_resolved": "17%"}}, "failed": {"Tauc gap, between like materials": "an error in a change of 29%, against a bar of 9% and 24% for predicting no change"}}, "atoms_in_the_cell": {"Ga": 8, "Ge": 11, "Se": 81}, "density_g_per_cm3": 4.284, "youngs_modulus_gpa": 15.004, "mean_coordination": 2.44, "mean_bond_length_angstrom": 2.378, "formation_energy_ev_per_atom": -0.128, "refractive_index": 2.703, "tauc_gap_ev": 1.319, "bulk_modulus_gpa": 11.501, "shear_modulus_gpa": 5.849, "hse06_gap_between_levels_at_gamma_ev": 0.663, "failures": ["It gave no response to a field. Its ε∞ was very uneven or far too large, as a level in the gap can make it, and is left out."], "structure_from_the_learned_potential": {"cubic_cell_side_angstrom": 14.37, "positions_angstrom": {"Ga": [[3.156, 11.145, 11.48], [2.946, 5.329, 4.568], [3.096, 11.617, 5.93], [8.636, 13.705, 2.942], [14.287, 1.352, 13.937], [2.426, 0.828, 5.922], [11.342, 1.24, 1.445], [11.889, 13.543, 4.216]], "Ge": [[13.49, 5.116, 10.774], [2.492, 14.135, 14.017], [2.743, 2.095, 2.401], [6.064, 4.788, 11.082], [3.341, 3.231, 7.366], [0.662, 5.25, 2.161], [7.435, 11.259, 0.473], [11.813, 2.648, 8.819], [8.489, 6.182, 3.51], [13.464, 10.986, 11.149], [0.373, 10.916, 4.092]], "Se": [[5.495, 12.007, 1.642], [10.191, 12.539, 11.758], [4.669, 3.756, 12.71], [10.632, 6.739, 4.231], [10.977, 9.942, 6.029], [7.047, 11.458, 12.49], [12.281, 4.277, 7.154], [2.246, 13.283, 7.329], [10.585, 9.164, 9.998], [2.601, 11.413, 3.636], [12.272, 8.758, 2.899], [8.724, 3.426, 13.119], [4.185, 0.922, 0.908], [4.174, 8.632, 6.626], [3.27, 11.939, 13.716], [13.919, 10.229, 1.999], [12.212, 1.545, 4.943], [8.741, 10.395, 6.606], [13.207, 9.334, 12.913], [9.641, 2.944, 4.704], [9.084, 1.629, 2.214], [12.066, 13.369, 1.851], [5.647, 8.495, 11.335], [9.295, 1.886, 11.347], [7.109, 8.07, 4.07], [13.679, 12.53, 5.458], [8.003, 8.912, 0.686], [11.676, 0.429, 7.949], [1.149, 2.51, 7.157], [3.936, 2.742, 9.61], [10.539, 6.858, 9.674], [12.856, 5.732, 1.326], [6.261, 13.697, 12.781], [12.465, 13.093, 11.646], [10.768, 10.412, 3.729], [11.614, 4.713, 3.073], [2.109, 7.072, 1.575], [1.88, 9.617, 7.049], [6.429, 0.258, 10.705], [12.601, 10.006, 9.14], [12.964, 2.361, 2.88], [0.37, 8.86, 5.423], [11.388, 10.233, 14.042], [0.479, 13.799, 0.841], [12.075, 2.077, 13.7], [2.471, 5.77, 11.311], [1.162, 11.538, 10.207], [6.187, 4.732, 1.587], [5.286, 6.696, 9.858], [3.276, 7.5, 3.573], [0.631, 4.788, 4.435], [7.593, 4.26, 4.627], [0.587, 5.28, 12.638], [5.3, 10.66, 6.106], [6.205, 3.283, 9.243], [4.255, 3.631, 3.384], [4.818, 11.527, 9.778], [1.629, 1.099, 12.246], [8.168, 5.366, 11.991], [8.096, 8.476, 7.727], [4.464, 13.824, 9.466], [1.415, 3.337, 0.805], [3.709, 5.49, 6.831], [11.429, 5.935, 11.63], [9.368, 12.483, 0.982], [0.005, 6.346, 8.932], [9.426, 0.037, 8.603], [6.429, 12.963, 3.577], [9.676, 13.143, 5.018], [9.517, 12.288, 9.505], [10.001, 4.471, 6.696], [8.422, 5.733, 1.193], [3.599, 8.914, 12.368], [4.819, 5.521, 14.283], [9.576, 3.287, 9.444], [1.514, 7.633, 10.262], [1.519, 0.614, 3.74], [9.491, 8.935, 13.266], [13.472, 2.757, 10.451], [4.664, 1.724, 6.142], [6.615, 7.3, 6.202]]}}, "structure_relaxed_by_dft": {"cubic_cell_side_angstrom": 14.431, "positions_angstrom": {"Ga": [[3.426, 10.991, 11.759], [2.671, 5.389, 4.417], [2.89, 11.956, 6.526], [8.643, 13.532, 3.174], [13.813, 0.242, 13.472], [1.899, 0.998, 6.038], [11.162, 0.768, 1.481], [11.892, 13.648, 4.568]], "Ge": [[13.514, 5.262, 10.979], [2.366, 14.075, 14.081], [2.513, 1.945, 2.474], [6.091, 4.795, 10.945], [3.034, 3.62, 7.331], [0.341, 5.005, 1.961], [7.485, 11.191, 0.595], [11.803, 3.01, 8.808], [8.107, 6.135, 3.602], [13.926, 10.874, 11.135], [0.538, 11.113, 4.348]], "Se": [[5.586, 12.106, 1.725], [10.659, 12.636, 11.638], [4.623, 3.698, 12.498], [10.384, 6.86, 3.747], [10.988, 10.042, 5.054], [7.401, 12.026, 12.683], [12.367, 4.596, 7.136], [2.296, 13.866, 7.745], [10.898, 9.368, 9.972], [2.814, 11.721, 4.185], [13.924, 8.326, 2.389], [8.874, 3.589, 13.05], [4.002, 0.802, 1.033], [4.117, 8.965, 7.045], [3.528, 12.029, 13.858], [14.297, 10.576, 2.082], [12.239, 1.675, 5.009], [9.102, 10.702, 6.304], [13.507, 9.365, 12.976], [9.68, 2.972, 4.785], [8.955, 1.319, 2.247], [12.124, 13.161, 2.272], [5.955, 8.468, 11.205], [9.427, 2.101, 11.208], [6.615, 7.918, 4.192], [13.718, 12.566, 5.773], [8.041, 8.85, 0.157], [11.789, 0.777, 7.912], [0.856, 2.872, 7.189], [3.939, 2.771, 9.33], [10.674, 7.059, 9.803], [12.683, 5.314, 0.927], [6.752, 14.216, 13.195], [12.99, 13.108, 11.425], [10.18, 9.162, 3.069], [11.366, 4.305, 2.693], [1.51, 7.213, 1.46], [1.682, 9.802, 7.34], [6.765, 0.585, 11.002], [12.971, 10.073, 9.101], [12.726, 2.271, 2.729], [0.565, 8.947, 5.442], [11.64, 10.264, 14.063], [0.425, 13.63, 0.906], [11.812, 1.445, 13.721], [2.527, 5.922, 11.4], [1.624, 11.467, 10.282], [6.151, 4.231, 1.253], [5.265, 6.723, 9.774], [3.368, 7.141, 2.9], [0.366, 4.852, 4.282], [7.54, 4.217, 4.868], [0.661, 5.351, 12.764], [5.054, 11.063, 7.404], [6.228, 3.311, 9.039], [4.13, 3.321, 3.762], [5.374, 11.733, 10.29], [1.41, 0.851, 12.274], [8.115, 5.49, 11.969], [8.599, 8.606, 7.466], [4.664, 13.939, 10.395], [1.61, 3.38, 0.821], [3.484, 5.803, 6.628], [11.502, 6.206, 11.822], [9.509, 12.041, 1.429], [14.403, 6.417, 9.083], [9.597, 0.248, 8.675], [6.515, 12.643, 3.815], [9.647, 13.42, 5.352], [9.975, 12.506, 9.402], [10.105, 4.745, 6.515], [8.063, 5.59, 1.29], [4.168, 8.882, 12.642], [4.699, 5.304, 14.201], [9.517, 3.549, 9.321], [1.489, 7.736, 10.335], [1.133, 0.63, 3.836], [9.659, 9.284, 12.962], [13.311, 2.923, 10.603], [4.263, 2.096, 5.8], [6.653, 7.613, 6.536]]}}, "run_times": ["melt and quench on a learned NEP in LAMMPS, and an anneal on PET-MAD-S 1.6, 6 runs (100 atoms): 646 to 828 s each on 4 vCPUs (AMD EPYC).", "r²SCAN+rVV10 relaxation in VASP, 6 runs (100 atoms): 755 to 2,524 s each on 16 vCPUs (AMD EPYC, Intel Xeon).", "r²SCAN response to a field in VASP (100 atoms): 3,134 s on 16 vCPUs (AMD EPYC).", "r²SCAN+rVV10 force constants in VASP (100 atoms): 567 s on 16 vCPUs (Intel Xeon).", "r²SCAN+rVV10 elastic constants in VASP, 6 runs (100 atoms): 908 to 1,499 s each on 16 vCPUs (AMD EPYC, Intel Xeon).", "HSE06 levels in VASP, 4 runs (100 atoms): 271 to 1,438 s each on 16 vCPUs (AMD EPYC, Intel Xeon).", "r²SCAN optical spectrum in VASP, 4 runs (100 atoms): 510 to 625 s each on 16 vCPUs (AMD EPYC, Intel Xeon).", "r²SCAN response to a field in VASP, with no result, 3 runs: 99 to 123 s each on 16 vCPUs (AMD EPYC, Intel Xeon)."]}